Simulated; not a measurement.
{"formula": "ZrFe4Rh", "space_group": "F-43m", "property": "magnetic ground state among collinear orders", "method": {"name": "r²SCAN", "program": "dft", "known_error": "On metals of V to Ni other than oxides and halides in our tests, it told rightly whether a magnet has a net moment or is an antiferromagnet in 82 of 96, made strong magnets' net moments 14% too large on average, and gave moments to 13 of 22 that have no magnetic order. Its competing phases and elements may have used any of our builds. Put on one zero, their energies agreed within 0.13 meV per atom in nine of ten, but about one magnetic run in fifty ended in another state."}, "notes": ["The moments are spins alone, and a site's is that within a sphere whose radius is about 0.4 of its atom's shortest bond.", "Moments that are too large can reverse the polarisation's sign, as they do in iron.", "r²SCAN puts the magnetic metals Cr, Fe and Co too low in energy beside many of their compounds, so one that has been made can seem unstable, most of all where that element is among its competing phases.", "In our tests r²SCAN made most magnetic metals' net moments too large, a few by over half. A weak moment can be several times too large, and even a large one may not be real."], "caution": "Some of these results are doubtful; see the notes after them.", "values": {"magnetic_order": "ferromagnetic", "kind_of_order_is_decided_in_this_method": true, "net_moment_μB_per_formula_unit": 10.56, "magnetisation_T": 1.49, "site_moments_μB": {"Zr": -0.47, "Fe": 2.72, "Rh": 0.94}, "spin_polarisation_at_fermi_level_percent": -63, "list_of_orders": [{"order": "parallel spins", "energy_meV_per_magnetic_atom": 0}, {"order": "spins opposed in half of the Fe–Fe pairs at 2.43 Å and none at 2.45 Å", "energy_meV_per_magnetic_atom": 140}, {"order": "spins opposed in 2/3 of the Fe–Fe pairs at 2.43 Å and none at 2.45 Å", "energy_meV_per_magnetic_atom": 172}, {"order": "spins opposed in none of the Fe–Fe pairs at 2.43 Å and half at 2.45 Å", "energy_meV_per_magnetic_atom": 234}]}, "structure": {"cell": {"a": 6.908}, "sites": [["Zr", "4a", 0, 0, 0], ["Fe", "16e", 0.6245, 0.6245, 0.6245], ["Rh", "4c", 0.25, 0.25, 0.25]], "relaxed_in": "r²SCAN", "starting_structure": "a calculated one from the Alexandria database"}, "ground_state": {"method": "r²SCAN", "program": "dft", "energy_above_hull_meV_per_atom": 95}, "notes_on_the_results": {"notes": ["By their coarse meshes of k-points, the list's energies can be several meV off.", "The polarisation is averaged over about 0.1 eV, and is negative since it favours the minority spin.", "The opposed moments on Zr are too small to count in the order's name, and over 0.5 μB they would make it ferrimagnetic.", "This is the lowest state found from nine collinear starts. The list's distances and energies, per Fe, are from rougher runs with fewer k-points, on the structure relaxed from parallel spins. With the two compared states relaxed and with the full k-points, the best other state lies 136 meV per Fe higher. The list leaves out further states, from +253 up.", "The ground state leaves out spin–orbit coupling, which is strong on Rh, and can change or remove the moments, and with them the order and any gap."]}}